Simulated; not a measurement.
{"formula": "Mn5Pd6Al", "space_group": "Immm", "property": "relaxed structure and formation energy", "method": {"name": "r²SCAN", "program": "dft", "known_error": "On magnetic metals in our tests, it missed measured formation enthalpies by 0.08 eV per atom and volumes by 2% on average. Its competing phases and elements may have used any of our builds. Put on one zero, their energies agreed within 0.13 meV per atom in nine of ten, but about one magnetic run in fifty ended in another state."}, "notes": ["A learned potential took the relaxation's first steps, and DFT finished it. No distortion of lower symmetry was looked for, except any that an order of spins or orbitals brings, so the crystal may be unstable against one.", "The hull is built from a list of measured and predicted phases of these elements, in the same method. Most of those were relaxed by a learned potential and then loosely by DFT, which in a few left the potential's cell as it was.", "In our tests the cohesive energies of 22 transition metals missed by 0.4 eV per atom on average, and a compound carries its elements' errors in proportion.", "The states at the Fermi level are averaged over about 0.1 eV.", "A label such as Mn1 counts that element's sites, in the structure's order.", "The formation energy is relative to antiferromagnetic δ-Mn (lower in r²SCAN than its usual form), fcc Pd (ferromagnetic in r²SCAN, unlike the real metal; the moments lower that metal by about 10 meV per Pd atom) and fcc Al.", "Our list of phases has no other structure of this formula, so none was compared.", "r²SCAN can give a metal moments that are too large, or that the real one lacks, and can choose the wrong order.", "r²SCAN's large moments on Mn made several metals' volumes over 5% too large in our tests."], "caution": "Some of these results are doubtful; see the notes after them.", "structure": {"cell": {"a": 4.059, "b": 7.125, "c": 12.18}, "sites": [["Mn", "2a", 0, 0, 0], ["Mn", "4i", 0, 0, 0.3252], ["Mn", "4j", 0.5, 0, 0.1619], ["Pd", "4h", 0, 0.2344, 0.5], ["Pd", "8l", 0, 0.2568, 0.1652], ["Al", "2d", 0.5, 0, 0.5]], "relaxed_in": "r²SCAN", "before_relaxation": {"source": "a calculated one from the Alexandria database", "space_group": "Immm", "cell": {"a": 4.496, "b": 5.962, "c": 13.49}, "sites": [["Mn", "2a", 0, 0, 0], ["Mn", "4i", 0, 0, 0.3303], ["Mn", "4j", 0.5, 0, 0.1669], ["Pd", "4h", 0, 0.2456, 0.5], ["Pd", "8l", 0, 0.2525, 0.1634], ["Al", "2d", 0.5, 0, 0.5]]}}, "values": {"formation_energy_eV_per_atom": -0.583, "energy_above_hull_meV_per_atom": 25, "cohesive_energy_eV_per_atom": 4.28, "band_gap_eV": 0.0, "states_at_fermi_level_per_eV_per_atom": 0.38, "unenhanced_sommerfeld_coefficient_mJ_per_K2_per_mol_of_atoms": 0.9, "density_g_per_cm3": 8.86, "volume_Å3_per_atom": 14.68, "magnetic_order": "antiferromagnetic", "kind_of_order_is_decided_in_this_method": true, "net_moment_μB_per_formula_unit": 0.0, "dimensions_of_bonding": 3, "is_polar": false, "nearest_neighbours_Å": {"Pd–Al": 2.63, "Mn–Pd": 2.67}, "neighbours": {"Mn1": "8 Pd (4 at 2.72 and 4 at 2.77 Å) and 4 Mn at 2.83 Å [cuboctahedron]", "Mn2": "8 Pd (6 at 2.67 and 2 at 2.71 Å), 2 Mn at 2.84 Å and 2 Al at 2.94 Å [cuboctahedron]", "Mn3": "8 Pd at 2.73 Å and 4 Mn (2 at 2.83 and 2 at 2.84 Å) [cuboctahedron]", "Pd1": "2 Al at 2.63 Å, 6 Mn (2 at 2.71, 2 at 2.73 and 2 at 2.77 Å) and 4 Pd at 2.86 Å [cuboctahedron]", "Pd2": "1 Al at 2.66 Å, 7 Mn (3 at 2.67, 1 at 2.72 and 3 at 2.73 Å) and 4 Pd (2 at 2.86 and 2 at 2.90 Å) [cuboctahedron]", "Al": "8 Pd (4 at 2.63 and 4 at 2.66 Å) and 4 Mn at 2.94 Å [cuboctahedron]"}, "lowest_mixture_of_other_formulas": [{"formula": "MnPd", "space_group": "P4/mmm", "share_of_atoms": 0.833, "formation_energy_eV_per_atom": -0.544, "structure_is_from": "the Materials Project"}, {"formula": "PdAl", "space_group": "P2_13", "share_of_atoms": 0.167, "formation_energy_eV_per_atom": -0.926, "structure_is_from": "the Materials Project"}], "energy_above_that_mixture_meV_per_atom": 25}, "notes_on_the_results": {"notes": ["The crystal's relaxation moved far from the starting structure."]}, "run_times": {"relaxation_and_ground_state": ["The learned potential PET-OMat, first guess at the structure, which DFT may not use (12 atoms): 12 s on 4 vCPUs (Intel Xeon).", "r²SCAN single point, 7 runs (spin-polarised): from 17 s (12 atoms, 48 k-points) to 54 s (12 atoms, 240 k-points, light settings) on 4 vCPUs (Intel Xeon), summing to 4.0 min.", "r²SCAN single point, 44 runs (spin-polarised): from 6 s (12 atoms, 243 k-points, light settings) to 1.7 min (24 atoms, 288 k-points) on 16 vCPUs, summing to 22 min.", "r²SCAN relaxation, 13 runs (spin-polarised): from 15 s (12 atoms, 192 k-points, 4 steps) to 2.3 min (24 atoms, 120 k-points, 12 steps) on 16 vCPUs, summing to 12 min.", "r²SCAN single point with band energies (24 atoms, 240 k-points, bands at 120 k-points, spin-polarised): 88 s on 16 vCPUs (Intel Xeon).", "Together these used 9.7 vCPU-hours."]}}